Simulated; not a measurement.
{"formula": "Cu2Mn(AsO4)2", "space_group": "P-1", "property": "band gap and magnetic moments under pressure", "method": {"name": "r²SCAN+U (U = 1.7 eV on Mn), from cells of slightly less and more volume with the shape and atoms relaxed, at 0 K", "program": "dft", "known_error": "In our tests of r²SCAN on nine mostly stiff crystals without moments, the gap's dE/d ln V was on average 1.0 eV from the measured one and its dE/dP 7 meV per GPa, though a soft crystal's error per GPa can be many times that, and those tests say nothing of a magnet's slopes."}, "notes": ["The remaining notes are on the crystal's structure and ground state.", "r²SCAN binds monovalent Cu in oxides too weakly against divalent Cu and the metal, by about 0.1 eV for each Cu atom in our test against measurement. So it makes Cu₂O unstable against CuO and Cu, though the real one is stable.", "r²SCAN+U can choose the wrong magnetic order, or give one to a crystal that really has none."], "caution": "The crystal's structure or ground state is in some doubt; see the notes after the results.", "structure": {"cell": {"a": 5.432, "b": 5.225, "c": 6.318, "alpha": 77.08, "beta": 90.7, "gamma": 64.61}, "sites": [["Cu", "2i", 0.2898, 0.2472, 0.2964], ["Mn", "1a", 0, 0, 0], ["As", "2i", 0.3356, 0.4037, 0.778], ["O", "2i", 0.0943, 0.7528, 0.7043], ["O", "2i", 0.2492, 0.2195, 0.0018], ["O", "2i", 0.3475, 0.6118, 0.1784], ["O", "2i", 0.3592, 0.1948, 0.6022]], "relaxed_in": "r²SCAN+U (U = 1.7 eV on Mn)", "starting_structure": "a calculated one from the Open Quantum Materials Database"}, "values": {"gap_slope_with_pressure_meV_per_GPa": -29.1, "gap_slope_with_log_volume_eV": 2.75, "least_direct_gap_slope_with_log_volume_eV": 2.47, "log_moment_slope_with_log_volume": 0.11, "hydrostatic_bulk_modulus_GPa": 94.5}, "ground_state": {"method": "r²SCAN+U", "program": "dft", "energy_above_hull_meV_per_atom": 32, "band_gap_eV": 1.03, "magnetic_order": "antiferromagnetic"}, "notes_on_the_results": {"notes": ["With 2% less and more volume (steps of 0.02 in ln V), and the shape and atoms relaxed, in the same magnetic order, the pressure changes by +1.97 and −1.81 GPa, which is a bulk modulus of 94.5 GPa. Each 1% of volume changes a by 0.36%, b by 0.37% and c by 0.21%, and the angles too.", "The r²SCAN+U gap changes by −57 meV when squeezed and by +53 meV when stretched, so dE/d ln V is 2.75 eV and dE/dP is −29.1 meV per GPa.", "The least direct gap changes by −50 meV when squeezed and by +48 meV when stretched, so its dE/d ln V is 2.47 eV and its dE/dP is −26.1 meV per GPa.", "The integral of the spin density's size, which is 0.51 μB per atom, changes by −0.23% when squeezed and by +0.22% when stretched, so d ln m/d ln V is 0.11.", "The remaining notes are on the crystal's structure and ground state.", "The crystal's relaxation moved far from the starting structure.", "Another structure of this formula, one from OQMD in space group P1, lies 6 meV per atom below the crystal.", "The crystal has moments on Cu, which has no U, and in our tests on such compounds the gap in r²SCAN+U was typically a third of HSE06's."]}, "run_times": {"this_property": ["r²SCAN+U relaxation in a fixed cell, 11 runs (26 atoms, 140 k-points, spin-polarised): from 43 s (4 steps) to 1.7 min (6 steps) on 16 vCPUs (AMD EPYC), summing to 13 min.", "r²SCAN+U single point with band energies, 3 runs (26 atoms, 140 k-points, bands at 56 k-points, spin-polarised): 40 to 41 s each on 16 vCPUs (AMD EPYC), summing to 2.0 min.", "Together these used 4.1 vCPU-hours."]}}